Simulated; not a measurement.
{"formula": "CaCu4Au", "space_group": "F-43m", "property": "electric field gradients and quadrupole couplings", "method": {"name": "r²SCAN", "program": "dft", "known_error": "In our tests on 74 crystals, 83 quadrupole couplings of various elements lay typically 10% from the measured ones, and within 25% four times in five, though small ones can be far off."}, "notes": ["The gradients are for atoms at rest. Vzz is the tensor's principal value of largest size. A coupling is the size of eQVzz/h, for the isotope's tabulated quadrupole moment Q (Stone, IAEA, INDC(NDS)-0833, 2021).", "Spin–orbit coupling is left out, which can move the gradients at and beside Au. In our tests it moved some heavy elements' by next to nothing, and Bi's in Bi₂Se₃ by over half."], "values": {"sites": {"Ca": {"Vzz_1e21_V_per_m2": 0.0}, "Cu": {"Vzz_1e21_V_per_m2": -4.88, "asymmetry": 0.0, "Vzz_axis": "along ⟨111⟩", "isotope": "63Cu", "quadrupole_coupling_size_MHz": 26.0, "highest_NQR_line_MHz": 13.0}, "Au": {"Vzz_1e21_V_per_m2": 0.0}}}, "structure": {"cell": {"a": 7.083}, "sites": [["Ca", "4a", 0, 0, 0], ["Cu", "16e", 0.6242, 0.6242, 0.6242], ["Au", "4c", 0.25, 0.25, 0.25]], "relaxed_in": "r²SCAN", "starting_structure": "a calculated one from the Alexandria database"}, "ground_state": {"method": "r²SCAN", "program": "dft", "energy_above_hull_meV_per_atom": 77, "magnetic_order": "none"}, "notes_on_the_results": {"notes": ["Among the atoms of Cu, Vzz lies along 4 different directions.", "By Löwdin's projections, Cu's d orbitals hold 9.79 electrons, and dxy + dx²−y² − (dxz + dyz)/2 − dz² is +0.03, with z along the axis of Vzz. These counts move charge from anions to cations, so they compare only between sites with like neighbours, and to about 0.03 electron. A positive imbalance makes Vzz more positive, but uneven p orbitals, which aren't counted, often outweigh it."]}, "run_times": {"this_property": ["r²SCAN single point with electric field gradients, 2 runs (6 atoms): 11 s (13×13×13 k-mesh) and 18 s (16×16×16 k-mesh) on 4 vCPUs (AMD EPYC).", "r²SCAN single point (6 atoms, 1,024 k-points): 11 s on 4 vCPUs (AMD EPYC).", "Together these used 2.7 vCPU-minutes."]}}